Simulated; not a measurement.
{"formula": "NbCoP", "space_group": "Pnma", "property": "Bader charges", "method": {"name": "r²SCAN, with Bader's analysis of the density", "program": "our DFT code", "known_error": "In our tests on over 100 crystals, our DFT code's and VASP's mean charges of an element differed by 0.01 e in the median, and by about 0.3 e at most, in perchlorates, where our DFT code's match a calculation with all the electrons."}, "notes": ["A Bader charge is not an oxidation state: in a salt it's usually smaller, and in an alloy it also counts how the atoms share the space.", "Our own script averages the atoms' charges, and gives any maximum of the density on a bond between two like atoms of a non-metal or metalloid to those atoms.", "Electrons between the atoms, as in an electride, count as an atom's unless the density has a maximum there.", "The remaining notes are on the crystal's structure and ground state.", "r²SCAN can give a metal moments that are too large, or that the real one lacks, and can choose the wrong order."], "values": {"mean_charges_e": {"Nb": 1.24, "Co": -0.09, "P": -1.15}, "mean_basin_volumes_Å3": {"Nb": 12.8, "Co": 10.6, "P": 14.6}}, "structure": {"cell": {"a": 6.11, "b": 3.578, "c": 6.951}, "sites": [["Nb", "4c", 0.0218, 0.25, 0.1724], ["Co", "4c", 0.1436, 0.25, 0.5644], ["P", "4c", 0.2803, 0.25, 0.881]], "relaxed_in": "r²SCAN", "starting_structure": "a calculated one from the Materials Project"}, "ground_state": {"method": "r²SCAN", "program": "our DFT code", "energy_above_hull_meV_per_atom": 0, "magnetic_order": "ferromagnetic"}, "run_times": {"this_property": ["Our DFT code, r²SCAN single point with Bader charges (12 atoms, 588 k-points, spin-polarised): 35 s on 16 vCPUs (AMD EPYC)."]}}